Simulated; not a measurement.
{"formula": "K2Ca2Ge2O7", "space_group": "P-31m", "property": "Bader charges", "method": {"name": "r²SCAN, with Bader's analysis of the density", "program": "our DFT code", "known_error": "In our tests on over 100 crystals, our DFT code's and VASP's mean charges of an element differed by 0.01 e in the median, and by about 0.3 e at most, in perchlorates, where our DFT code's match a calculation with all the electrons."}, "notes": ["A Bader charge is not an oxidation state: in a salt it's usually smaller, and in an alloy it also counts how the atoms share the space.", "Our own script averages the atoms' charges, and gives any maximum of the density on a bond between two like atoms of a non-metal or metalloid to those atoms.", "The remaining notes are on the crystal's structure and ground state.", "The gap in r²SCAN is typically 20 to 30% too narrow, by our tests."], "values": {"mean_charges_e": {"K": 0.85, "Ca": 1.6, "Ge": 2.42, "O": -1.39}, "mean_basin_volumes_Å3": {"K": 18.6, "Ca": 11.6, "Ge": 8.0, "O": 16.0}}, "structure": {"cell": {"a": 5.544, "c": 7.075}, "sites": [["K", "2c", "1/3", "2/3", 0], ["Ca", "2d", "1/3", "2/3", 0.5], ["Ge", "2e", 0, 0, 0.2528], ["O", "1a", 0, 0, 0], ["O", "6k", 0.308, 0, 0.3084]], "relaxed_in": "r²SCAN", "starting_structure": "a calculated one, made by putting other elements into a structure from the Materials Project or the Crystallography Open Database and relaxing it with the learned potential PET-OMat"}, "ground_state": {"method": "r²SCAN", "program": "our DFT code", "energy_above_hull_meV_per_atom": 2, "magnetic_order": "none"}, "run_times": {"this_property": ["Our DFT code, r²SCAN single point with Bader charges (13 atoms, 294 k-points): 26 s on 4 vCPUs (Intel Xeon)."]}}